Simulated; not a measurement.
{"formula": "Ag6HgF8", "space_group": "R-3", "property": "electric field gradients and quadrupole couplings", "method": {"name": "r²SCAN", "program": "dft", "known_error": "These runs use's own PAW data, which differ from the ground state's."}, "notes": ["The gradients are for atoms at rest. Vzz is the tensor's principal value of largest size. A coupling is the size of eQVzz/h, for the isotope's tabulated quadrupole moment Q (Stone, IAEA, INDC(NDS)-0833, 2021). A site's number counts its element's sites in the structure's order.", "Spin–orbit coupling is left out, which can move the gradients at and beside Hg. In our tests it moved some heavy elements' by next to nothing, and Bi's in Bi₂Se₃ by over half.", "We haven't compared a gradient at Hg with measurement, so the known error doesn't cover it.", "The remaining notes are on the crystal's structure and ground state.", "r²SCAN puts Cu's and Ag's filled d levels too high, so such a compound's gap is typically 1 to 2 eV too narrow, and can close."], "caution": "Some of these results are doubtful; see the notes after them.", "values": {"sites": {"Ag": {"Vzz_1e21_V_per_m2": -8.68, "asymmetry": 0.61}, "Hg": {"Vzz_1e21_V_per_m2": 7.46, "asymmetry": 0.0, "Vzz_axis": "along c (towards a neighbouring F)", "isotope": "201Hg", "quadrupole_coupling_size_MHz": 69.8, "highest_NQR_line_MHz": 34.9}, "F1": {"Vzz_1e21_V_per_m2": -4.79, "asymmetry": 0.0}, "F2": {"Vzz_1e21_V_per_m2": 5.27, "asymmetry": 0.9}}}, "structure": {"cell": {"a": 9.844, "c": 7.867}, "sites": [["Ag", "18f", 0.015, 0.2332, 0.6511], ["Hg", "3a", 0, 0, 0], ["F", "6c", 0, 0, 0.3254], ["F", "18f", 0.0487, 0.2441, 0.1152]], "relaxed_in": "r²SCAN", "starting_structure": "a calculated one from the Alexandria database"}, "ground_state": {"method": "r²SCAN", "program": "dft", "energy_above_hull_meV_per_atom": 52, "magnetic_order": "none"}, "notes_on_the_results": {"notes": ["Where the asymmetry is near 1, Vzz's sign and axis say little."]}, "run_times": {"this_property": ["r²SCAN single point with electric field gradients (15 atoms, 176 k-points): 28 s on 4 vCPUs (Intel Xeon)."]}}